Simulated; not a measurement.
{"series": "Capture at the levels of N_O–N_O in wurtzite ZnO", "what_changes": "the charge", "about": "These values are gathered from the members' own records, and the series may have further members that aren't given here. A pair of members is compared in the methods that have both. The methods disagree on it if two put it in opposite orders, each by more than any stated margin, and it's otherwise too close to tell if one is within that margin. Signs are counted likewise. A percentage is null where the mean size is within the margin. Agreement between methods doesn't show that they're right.", "quantities": [{"quantity": "the level above the valence band, in eV", "methods_and_checks": ["DFT, in supercells of 120 to 224 sites, with the screened hybrid HSE06, r²SCAN with 1/ε∞ of exact exchange (DD-r²SCAN), the middle-range hybrid HISS and plain r²SCAN. Each has its own band edges and its own curves, along the line between the two charges' minima. A small v is a vacancy. HSE06's levels passed their lab check, missing 55 measured ones, mostly in Si, Ge and GaN, by 0.13 eV on average (10% of the gap), while HISS's and r²SCAN's failed it. HSE06's differences within a host missed by 0.14 eV, nearly their own mean size, its only three in oxides were about 0.4 eV too shallow, and no gate oxide or silicon nitride was checked."], "members": [{"member": "(+2/+1)", "note": "+1 is never the stable charge. Its own record has further notes.", "HSE06": 1.86, "DD-r²SCAN": 2.25, "HISS": 2.35}, {"member": "(0/-1)", "note": "0 is never the stable charge.", "HSE06": 1.17, "DD-r²SCAN": 1.74, "HISS": 1.82}, {"member": "(-1/-2)", "note": "Its own record has further notes. It's outside the gap in r²SCAN.", "DD-r²SCAN": 2.71, "HISS": 2.72, "r²SCAN": 1.5}]}, {"quantity": "the mean of the two charges' relaxation energies, in eV", "methods_and_checks": ["DFT, in supercells of 120 to 224 sites, with the screened hybrid HSE06, r²SCAN with 1/ε∞ of exact exchange (DD-r²SCAN), the middle-range hybrid HISS and plain r²SCAN. Each has its own band edges and its own curves, along the line between the two charges' minima. A small v is a vacancy. These missed their lab check: 20 in HSE06, mostly in GaN, were too large by 0.17 eV on average (53% of their mean), as an offset and not a factor, though changes within a host were good to 28%."], "members": [{"member": "(+2/+1)", "note": "+1 is never the stable charge. Its own record has further notes. HSE06's and DD-r²SCAN's rest on an extended curve."}, {"member": "(0/-1)", "note": "0 is never the stable charge. r²SCAN's rests on an extended curve.", "HSE06": 0.63, "DD-r²SCAN": 0.7, "HISS": 0.78, "r²SCAN": 0.34}, {"member": "(-1/-2)", "note": "Its own record has further notes.", "HSE06": 0.59, "HISS": 0.73}]}, {"quantity": "the classical barrier to capturing an electron, in eV, where the level is in the gap and the curves give one under 2.5", "methods_and_checks": ["DFT, in supercells of 120 to 224 sites, with the screened hybrid HSE06, r²SCAN with 1/ε∞ of exact exchange (DD-r²SCAN), the middle-range hybrid HISS and plain r²SCAN. Each has its own band edges and its own curves, along the line between the two charges' minima. A small v is a vacancy. These missed their lab check: half of 16 in HSE06 were 0.12 to 2.3 eV where the measured activation energy is under 0.09, so a high one doesn't show that the real capture is slow."], "members": [{"member": "(+2/+1)", "note": "+1 is never the stable charge. Its own record has further notes. HSE06's and DD-r²SCAN's rest on an extended curve."}, {"member": "(0/-1)", "note": "0 is never the stable charge. HISS's rests on an extended curve."}, {"member": "(-1/-2)", "note": "Its own record has further notes.", "HSE06": 0.03, "DD-r²SCAN": 0.0, "HISS": 0.0}]}, {"quantity": "the classical barrier to capturing a hole, in eV, where the level is in the gap and the curves give one under 2.5", "methods_and_checks": ["DFT, in supercells of 120 to 224 sites, with the screened hybrid HSE06, r²SCAN with 1/ε∞ of exact exchange (DD-r²SCAN), the middle-range hybrid HISS and plain r²SCAN. Each has its own band edges and its own curves, along the line between the two charges' minima. A small v is a vacancy. These missed their lab check: half of 16 in HSE06 were 0.12 to 2.3 eV where the measured activation energy is under 0.09, so a high one doesn't show that the real capture is slow."], "members": [{"member": "(+2/+1)", "note": "+1 is never the stable charge. Its own record has further notes."}, {"member": "(0/-1)", "note": "0 is never the stable charge. HSE06's, DD-r²SCAN's, HISS's and r²SCAN's rest on an extended curve.", "r²SCAN": 0.02}, {"member": "(-1/-2)", "note": "Its own record has further notes. HSE06's and DD-r²SCAN's rest on an extended curve."}]}]}